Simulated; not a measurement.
{"what": "The passage of one Sb atom through monolayer 1T-SnS₂ with two S vacancies, one in each face and as close as they can be.", "series": ["Metals through monolayer 1T-SnS₂ with two S vacancies, one in each face and as close as they can be (the metal changes)", "Sb through openings in monolayer 1T-SnS₂ (the opening changes)", "Sb through sheets with two chalcogen vacancies, one in each face and as close as they can be (the sheet changes)"], "method": "Plane-wave PAW DFT in our DFT code, with a smooth cutoff about 330 eV, Gaussian smearing of 0.01 eV, a dipole correction and a search for lower electronic states at each minimum and top. Structures, and every value that names no other method, are from r²SCAN+rVV10 on Γ alone, at its own lattice constant. The values of HSE06+rVV10, rev-vdW-DF2, RPBE are single points at those structures, and not their own minima or saddles. HSE06's rVV10 has our DFT code's own fitted damping. RPBE has no dispersion. Each value under energies includes the change that r²SCAN+rVV10 gave on a Γ-centred 3×3 k-mesh. The periodic cell is neutral, with one guest, and the sheet free-standing, with no substrate, metal film or field. Energies are static, with no zero-point or thermal terms, and with collinear spin and no spin–orbit coupling.", "search": "The learned potential PET-MAD-S 1.6 proposed the structures: it dropped the atom on up to ten spots of each face (or of one, where they're alike) and put it at 16 random places in the sheet, all within 3.4 Å of the defect's middle, and relaxed 3 ways through, of which 1 had its minima relaxed in DFT. The minima and tops given here were then relaxed in r²SCAN+rVV10, with every atom free and the cell fixed, the tops by a climbing elastic band. The atom was also dropped into the widest channel in r²SCAN+rVV10 itself. The path is the lowest over all those hops, which may be joined through copies by symmetry. Hops that looked far lower than the highest weren't climbed. No path was tried on which the atom stays behind in place of one of the sheet's, so a lower route may exist. The landings and the path were chosen on the coarser k-mesh. In choosing the deepest minimum, one more within 0.15 eV of the lowest was also compared on the finer one.", "lab_check": "The barriers are unchecked, as we found no measured one for a metal's passage through a known opening. Against related measurements, mostly on supported sheets or bulk crystals, r²SCAN+rVV10 missed two of our marks. Taking a top under the free atom's energy plus 0.3 eV as passable, it gave 4 of 5 reported outcomes (3 of them inferred with DFT's help), but not the only one that was blocked, Au at bilayer silica. For K on graphene it gave a binding 46% (0.46 eV) stronger, and a height just over 7% lower, than those on graphite, against marks of 25% and 7%. It met our marks on 6 bond lengths in graphene's holes (1.2% off on average; 4 are EXAFS fits of N-doped carbon powders) and on adatoms' sites and magnetism (5 of 6 right, but not Co's site).", "known_errors": "The search can miss a lower path or minimum. A second one, with other random starts and twice the effort, moved 5 of 58 random cases' barriers by over 0.1 eV: one down by 0.4 eV (53%), and four up by 8 to 14%. Another learned potential led DFT to a barrier over 0.1 eV lower in 2 of 27 (by 4 to 5%), and to such a deeper minimum in 1 of 28 (by 7% of its binding). Cells about twice as large moved 10 barriers by 0.05 eV on average (1.5% of their mean, but 45% of the smallest), and their binding energies by up to 7%, though the cases that depend most on the k-mesh weren't among them. In 4 cases VASP, on the same structures, differed by up to 0.02 eV in the barrier (at most 8%) and up to 0.13 eV in the binding energy (29% of that one).", "definitions": "A minimum counts if the guest has pulled none of the sheet's atoms from its place and lies within 4.2 Å of the defect's axis, or else only where no other was found. A landing is the lowest such one that an atom dropped from that side relaxed into, which can lie within the sheet, or at which the proposed paths stopped at over 2.0 Å from the middle on that side, if the way from there has the same top. A barrier is the path's top over that landing, so it leaves out the energy to get away again afterwards. The binding energy is the free atom's and the empty sheet's, less that of the deepest minimum that counts, which needn't lie on the path. A height is over the sheet's middle plane, as that lies about the atom. The solid metal is rhombohedral Sb. An atom is out of its place if it has lost over half of its bonds or, except at a landing, if the guest has taken its site. Such exchanges weren't searched for, and can lie much deeper.", "empty_sheet": {"cell": "Sn16S30", "unstrained_lattice_constant_A": 3.655, "faces_are_alike": true, "widest_straight_channel_radius_to_the_nuclei_A": 2.09, "cell_moment_muB": {"r²SCAN+rVV10": 0.0, "HSE06+rVV10": 0.0, "rev-vdW-DF2": 0.0, "RPBE": 0.0}, "highest_filled_and_lowest_empty_level_from_the_upper_vacuum_eV": {"r²SCAN+rVV10": [-6.17, -5.03], "HSE06+rVV10": [-6.42, -4.85]}, "about": "This is the lowest form that was found from starts near the plain cut. One whose atoms have hopped to other sites could be lower.", "largest_move_as_the_opening_relaxed_A": 0.64}, "free_atom_moment_muB": {"r²SCAN+rVV10": 3.0, "HSE06+rVV10": 3.0, "rev-vdW-DF2": 3.0, "RPBE": 3.0}, "energies": {"barrier_from_above_eV": {"r²SCAN+rVV10": 1.95, "HSE06+rVV10": 1.9, "rev-vdW-DF2": 1.92, "RPBE": 1.93}, "binding_energy_eV": {"r²SCAN+rVV10": 2.21, "HSE06+rVV10": 2.3, "rev-vdW-DF2": 2.49, "RPBE": 1.6}, "top_over_the_free_atom_eV": {"r²SCAN+rVV10": -0.1, "HSE06+rVV10": -0.22, "rev-vdW-DF2": -0.54, "RPBE": 0.34}, "top_over_the_deepest_minimum_eV": {"r²SCAN+rVV10": 2.11, "HSE06+rVV10": 2.08, "rev-vdW-DF2": 1.94, "RPBE": 1.95}, "deepest_minimum_over_the_solid_metal_eV": {"r²SCAN+rVV10": 0.58}, "top_over_the_solid_metal_eV": {"r²SCAN+rVV10": 2.69}, "deepest_minimum_over_an_adatom_on_the_perfect_sheet_eV": {"r²SCAN+rVV10": -1.5, "HSE06+rVV10": -1.61, "rev-vdW-DF2": -1.15, "RPBE": -1.14}, "top_over_an_adatom_on_the_perfect_sheet_eV": {"r²SCAN+rVV10": 0.61, "HSE06+rVV10": 0.47, "rev-vdW-DF2": 0.8, "RPBE": 0.81}}, "rates": {"about": "log₁₀ of the passages a second of an atom at the upper landing, by Arrhenius's law with an assumed, and not calculated, attempt frequency of 10¹³ per second. It leaves out getting away on the far side, and the atom's leaving by easier ways.", "at_100_C": {"r²SCAN+rVV10": -13.3, "HSE06+rVV10": -12.7, "rev-vdW-DF2": -12.9, "RPBE": -13.1, "spread_in_decades": 0.7}, "at_400_C": {"r²SCAN+rVV10": -1.6, "HSE06+rVV10": -1.2, "rev-vdW-DF2": -1.4, "RPBE": -1.4, "spread_in_decades": 0.4}}, "top_of_the_path": {"nearest_neighbours_A": {"Sn": [2.75, 2.9, 3.0]}, "guest_hirshfeld_moment_muB": 0.09, "guest_bader_charge_e": 0.27, "largest_move_of_a_sheet_atom_A": 1.75, "cell_moment_muB": {"r²SCAN+rVV10": 1.0, "HSE06+rVV10": 1.0, "rev-vdW-DF2": 1.0, "RPBE": 1.0}, "about_the_moments": "On the finer k-mesh r²SCAN+rVV10 gives the cell 0.11 μB, so these moments, and the splitting of any levels, come partly from the coarser one.", "highest_filled_and_lowest_empty_level_from_the_upper_vacuum_eV": {"r²SCAN+rVV10": [-5.28, -5.1], "HSE06+rVV10": [-5.3, -4.95]}, "energy_of_bending_the_sheet_alone_eV": 2.63}, "structures": {"about": "Cartesian positions in Å, from r²SCAN+rVV10, of the guest and of 24 of the sheet's atoms about its way.", "cell": [[14.62, 0.0, 0.0], [-7.31, 12.662, 0.0], [0.0, 0.0, 17.0]], "empty": ["Sn -0.93 1.43 -0.62", "Sn -2.73 4.71 -0.12", "S -0.83 3.43 1.08", "S -2.94 2.68 -1.66", "Sn 2.73 -4.71 0.12", "Sn 0.93 -1.43 0.62", "S 2.94 -2.68 1.66", "S 0.83 -3.43 -1.08", "Sn 2.96 1.70 -0.58", "S 4.48 0.63 1.28", "S 2.75 -0.53 -1.54", "Sn 0.91 4.70 -0.26", "S 2.71 3.53 1.17", "S 1.10 2.77 -1.89", "Sn 4.54 -1.55 -0.04", "S 4.83 2.78 -1.72", "S -4.83 -2.78 1.72", "Sn -4.54 1.55 0.04", "S -2.75 0.53 1.54", "S -4.48 -0.63 -1.28", "Sn -0.91 -4.70 0.26", "Sn -2.96 -1.70 0.58", "S -1.10 -2.77 1.89", "S -2.71 -3.53 -1.17"], "top_of_the_path": ["Sb 0.29 0.27 -0.18", "Sn -0.87 2.13 -2.22", "Sn -2.76 4.75 -0.38", "S -0.84 3.26 0.30", "S -3.39 2.91 -2.02", "Sn 2.77 -4.84 0.26", "Sn 0.86 -2.02 1.23", "S 3.06 -2.87 1.95", "S 0.83 -3.52 -0.79", "Sn 2.79 1.72 -0.30", "S 4.41 0.61 1.46", "S 2.60 -0.60 -1.41", "Sn 0.97 4.82 -0.50", "S 2.58 3.74 1.24", "S 1.58 3.07 -2.22", "Sn 4.48 -1.53 0.10", "S 4.76 2.71 -1.49", "S -4.78 -2.74 1.77", "Sn -4.49 1.57 -0.12", "S -2.26 0.52 1.14", "S -4.50 -0.68 -1.28", "Sn -0.93 -4.88 0.47", "Sn -2.92 -1.72 0.57", "S -1.20 -2.93 2.23", "S -2.58 -3.54 -1.05"]}, "run_times": ["relaxation with r²SCAN+rVV10 in our DFT code (3 atoms): 7 s on 8 vCPUs (AMD EPYC).", "starting structures, relaxed by the learned potential PET-MAD-S 1.6 (46 atoms): 40 s on 4 vCPUs (AMD EPYC).", "r²SCAN+rVV10 relaxations in our DFT code, with searches for lower electronic states, 24 runs (46 to 47 atoms): 23 to 147 s each on 16 vCPUs (AMD EPYC, Intel Xeon).", "a search for resting places and paths, by the learned potential PET-MAD-S 1.6 (47 atoms): 387 s on 8 vCPUs (Intel Xeon).", "r²SCAN+rVV10 climbing elastic band in our DFT code, with a search for lower electronic states at its top, 3 runs (47 atoms): 384 to 990 s each on 16 vCPUs (AMD EPYC, Intel Xeon).", "single points in our DFT code, with searches for lower electronic states, by r²SCAN+rVV10, rev-vdW-DF2, RPBE, 6 runs (1 to 47 atoms): 32 to 822 s each on 16 vCPUs (AMD EPYC, AMD EPYC 9755, Intel Xeon).", "HSE06+rVV10 single point in our DFT code, started from r²SCAN+rVV10's, with searches for lower electronic states, 3 runs (47 atoms): 20 to 23 s each on one H100.", "single points in our DFT code, with searches for lower electronic states, by r²SCAN+rVV10 (46 atoms): 122 s on 16 vCPUs (Intel Xeon).", "HSE06+rVV10 single point in our DFT code, started from r²SCAN+rVV10's, with searches for lower electronic states, 2 runs (1 to 46 atoms): 19 to 21 s each on one H200.", "r²SCAN+rVV10 relaxation of the solid metal in our DFT code (2 atoms): 20 s on 8 vCPUs (AMD EPYC)."]}